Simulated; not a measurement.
{"title": "A matched pair for the selective deposition of ZnO: ZnEt₂, with no inhibitor, on TiN(100) and on HfO₂", "precursor": "ZnEt₂ [diethylzinc]", "series": ["Selective deposition: each precursor, with no inhibitor, on two surfaces. The first is bare TiN(100), and the second is amorphous HfO₂ with 6.7 OH per nm²"], "method": "Plane-wave PAW DFT, on periodic slabs. Learned potentials quenched any glass and proposed the poses and paths, and r²SCAN+rVV10 refined the lowest, so it gives the structures, bond lengths and charges. The other functionals' energies are single points on those structures, with hybrids only where the slab has a gap. A lower pose or path may exist, and only a few sorts of first reaction were searched.", "known_errors": "Such calculations failed our test of whether they predict a measured selectivity. A kinetic rule, which we fixed beforehand, turned their energies into a call of growth on one surface, on the other, or with no selectivity. It was right for 22 of 50 published cases (44%), where always saying “no selectivity” is right for 25. Of the 25 selective cases it got 6 and had 3 backwards, and it called 9 of the other 25 selective. Where all the functionals agreed it was right for 19 of 38. On 24 further cases it got 11, as does that same guess. This tests the slabs, the energies and that rule together, and says nothing of any one energy's accuracy. The simpler comparisons of rates that are given here weren't tested themselves, and neither they nor the methods' agreement should be read as a forecast of whether or where a film grows. Each surface is one small, ideal patch, which is taken to stay as it is. A rate is that of the most reactive site that was found, however scarce, so a face with few such sites can seem as reactive as one with many. Steps, grain boundaries, dirt, later reactions, the precursor's decomposition in the gas and the growth of nuclei are left out, so a ratio of first steps' rates isn't a film's selectivity. This method's transition states missed our check against measurements: r²SCAN+rVV10 put 18 of 19, mostly of small molecules on silicon and metals, lower against the gas than experiments do, and was off by 0.38 eV on average (76% of their mean size, or 3.7 decades in a rate at 250 °C), and rev-vdW-DF2 by 0.30 eV (59%). A second check judged r²SCAN+rVV10's mean errors by pass marks that we fixed beforehand. Its measurements are mostly of small molecules, and its desorptions mostly of weakly bound ones, near 200 K. The 55 free-energy barriers to desorption from metals were 22% off, mostly too high, which passes, but is no better than guessing one value for all (rev-vdW-DF2 was 30% off, mostly too low, and misses). Without Au and Ag r²SCAN+rVV10's error is 32%, which would miss. The 31 on bare oxides and graphite were 18% off, which passes (rev-vdW-DF2 was 29% off, and misses). The 20 prefactors of desorption were 1.5 decades off, mostly too high, which only just passes, but is no better than guessing one value for all. The 16 free-energy barriers to a first reaction on metals were 26% off, mostly too low, which misses (rev-vdW-DF2 was 26% off, mostly too low, and misses). The 14 free-energy barriers to a layer's decomposition on metals were 51% off, mostly too high, which misses, and is no better than guessing one value for all (rev-vdW-DF2 was 50% off, and misses). The worst was four times too high, in a perfect layer that left its fragments no free site, and 3 more layers gave no value. The 10 chances that a precursor reacts at a collision were 4.2 decades off, too high in 8, which misses, and is no better than guessing one value for all (rev-vdW-DF2 was 4.0 decades off, too high in 8, and misses). About half of those references are our estimates from the dose that saturates a face, whereas the calculation is for its best site. The 12 chances that H₂ or CH₄ reacts at a collision with a metal were 1.6 decades off, too high in 12, which passes (rev-vdW-DF2 was 1.0 decades off, too high in 10, and passes). The 43 full layers' densities were 27% off, which misses. On metals the outcome was right for 42 of 43 molecules that react on heating, and 18 of 27 that leave whole, which misses. Another 5 of its slowest cases hadn't ended. No rate was checked for a precursor of Mo, Ru or Hf, on a native oxide, or for any precursor on a layer. ", "definitions": "Energies are electronic ones, in eV, with no zero-point term. A binding energy, a top and a reaction energy count from the surface and the molecule apart, and are negative where they lie lower. A reaction's top is its highest saddle, or what stands in for one, and its products may lie higher still. Its barrier is that top above the whole molecule's bound state, as it's given. No barrier was searched between that state and the gas or a path's start, so the desorption barrier is taken as the binding's size. A reaction's values are those of the site where its path was followed, and its product may lie lower at another. A table of the fastest reaction's rates takes each method's own fastest at each temperature. A star marks what is bound to the surface, and ·H a molecule or ligand that has taken up a hydrogen.", "rates": {"about": "Rates are by transition-state theory, from each named method's energies on r²SCAN+rVV10's structures, with a value for each temperature. The spread is the range of the methods' logarithms. rev-vdW-DF2 and optB88-vdW are close kin, so their agreement shows little. Gases are ideal, with their translation, rigid rotation, symmetry number and spin. Calculated vibrations are r²SCAN+rVV10's harmonic ones, of the whole molecule and of the surface's light atoms that it engages. A small imaginary one counts as real, and any under 50 cm⁻¹ is raised to that. Estimated vibrations come from a rule of ours, which turns a gas's rigid motions into soft vibrations and is fitted to calculated ones, so their prefactors are only typical ones. On 919 calculated states, most of them outside that fit, it misses the free energy's thermal part by 12% on average (about 13-fold in a rate at 280 °C), and by far more with bulky ligands, so it's shifted to match a like calculated state where there is one. Every site is taken to cover 0.2 nm², to match the calculated one, to ignore its neighbours and to trap each molecule that strikes it while it's empty. Desorption follows from that by detailed balance. “At once” marks a constant over kT/h, about 10¹³ s⁻¹, where this theory fails and no spread is given. A reaction's rate is how fast an unreacted site is converted for good, if that were its only reaction. A product can fall back until its by-product leaves, or until a further step uses it up, which is assumed to take a second. Only the time that a site spends unreacted is counted, so a rate can exceed that step's. An H atom that splits off an arriving molecule on a metal is assumed not to return. The rate includes the wait for a molecule, so it can't exceed the collisions, and methods that all reach that limit may still differ on the barrier. Tunnelling, other conformers and a weakly bound molecule's free gliding are left out, so the spread isn't the whole error. These are single steps on an ideal face, and not rates of growth.", "celsius": [150, 250, 350], "pressures_Pa": {"precursor": 10}}, "surfaces": {"TiN(100)": {"is": "bare TiN(100)", "work_function_eV": {"r²SCAN+rVV10": 2.79}}, "HfO₂": {"is": "amorphous HfO₂ with 6.7 OH per nm²", "note": "This is one patch of 1.2 nm² of one glass, whose sites differ from each other and from other patches'.", "slab's_band_edges_from_the_vacuum_eV": {"r²SCAN+rVV10": {"highest_filled": -5.69, "lowest_empty": -1.4}, "HSE06-D3(BJ)": {"highest_filled": -6.39, "lowest_empty": -1.07}}}}, "precursor_on_the_clean_surfaces": {"TiN(100)": {"cell": "1.16 nm², 104 atoms before the gas, 3×3 k-points and 510 eV", "whole_molecule": {"held_by": "1 bond between its Zn and the face's N", "shortest_distances_Å": {"its Zn to the face's N": 2.07}, "its_most_stretched_bond": "Zn–C, by 4%", "bader_charge_of_the_bound_molecule_e": -0.17, "binding_energy_eV": {"r²SCAN+rVV10": -1.28, "rev-vdW-DF2": -0.91, "optB88-vdW": -1.04, "spread": "0.37 eV (29%)"}, "vibrations": "calculated", "desorption": {"log10_prefactor_per_second_at_250_C": 17.3, "log10_rate_constant_per_second": {"r²SCAN+rVV10": [3.1, 5.9, 7.7], "rev-vdW-DF2": [7.4, 9.3, 10.6], "optB88-vdW": [6.0, 8.1, 9.6], "spread": [4.3, 3.4, 2.9]}}}, "fastest_reaction_by_r²SCAN+rVV10_at_250_C": {"equation": "ZnEt₂ → C₄H₉Zn* + H*, by C–H scission, on the face's metal atoms", "doubts": ["Some of these results are doubtful; see the notes after them."], "sort": "scission of one of its C–H bonds on the face's metal atoms", "lengths_at_its_top_Å": {"C–H, parting": 1.79}, "bader_charge_of_the_gas's_atoms_at_its_end_e": -0.98, "barrier_eV": {"r²SCAN+rVV10": 1.79, "rev-vdW-DF2": 1.77, "optB88-vdW": 1.76, "spread": "0.03 eV (2%)"}, "top_eV": {"r²SCAN+rVV10": 0.51, "rev-vdW-DF2": 0.86, "optB88-vdW": 0.72, "spread": "0.35 eV (69%)"}, "reaction_energy_eV": {"r²SCAN+rVV10": -0.32, "rev-vdW-DF2": 0.19, "optB88-vdW": -0.06, "spread": "0.51 eV (159%)"}, "vibrations": "calculated", "log10_prefactor_per_second_at_250_C": 12.7, "notes_on_the_results": {"doubts": ["By r²SCAN+rVV10 at 250 °C its H could return within a second, so its rate holds only if that H is carried off."]}}, "log10_rate_of_the_fastest_reaction_per_site_per_second": {"r²SCAN+rVV10": [-6.3, -4.6, -4.0], "rev-vdW-DF2": [-8.0, -6.8], "optB88-vdW": [-6.9, -6.6, -5.6]}, "other_reactions": [{"equation": "ZnEt₂ → ZnEt* + Et*", "doubts": ["Some of these results are doubtful; see the notes after them."], "r²SCAN+rVV10": {"top_eV": -0.61, "reaction_energy_eV": -0.72}, "notes_on_the_results": {"doubts": ["At 250 °C its product mostly falls back.", "Its top is a saddle that a separate search of ours found, and wasn't converged again here."]}}, {"equation": "ZnEt₂ → C₄H₉Zn* + H*, by C–H scission, with the H going to the face's N", "doubts": ["Some of these results are doubtful; see the notes after them."], "r²SCAN+rVV10": {"top_eV": 0.15, "reaction_energy_eV": 0.14}, "notes_on_the_results": {"doubts": ["At 250 °C its product mostly falls back.", "Its product is only a shoulder just past the saddle, and no settled form of it was found."]}}]}, "HfO₂": {"cell": "1.19 nm², 105 atoms before the gas, 1×1 k-points and 540 eV", "whole_molecule": {"held_by": "1 bond between its Zn and the face's Hf", "shortest_distances_Å": {"its Zn to the face's Hf": 3.29}, "bader_charge_of_the_bound_molecule_e": -0.04, "binding_energy_eV": {"r²SCAN+rVV10": -1.06, "rev-vdW-DF2": -0.75, "optB88-vdW": -1.0, "HSE06-D3(BJ)": -1.16, "ωB97M-V": -1.09, "spread": "0.41 eV (39%)"}, "vibrations": "calculated", "desorption": {"log10_prefactor_per_second_at_250_C": 17.2, "log10_rate_constant_per_second": {"r²SCAN+rVV10": [5.5, 7.8, 9.3], "rev-vdW-DF2": [9.3, 10.9, 11.9], "optB88-vdW": [6.3, 8.4, 9.8], "HSE06-D3(BJ)": [4.4, 6.9, 8.5], "ωB97M-V": [5.2, 7.5, 9.1], "spread": [4.9, 4.0, 3.4]}}}, "fastest_reaction_by_r²SCAN+rVV10_at_250_C": {"equation": "O–H* + ZnEt₂ → O–ZnEt* + C₂H₆", "sort": "exchange of its Et with the face's O–H", "lengths_at_its_top_Å": {"O–H, parting": 1.21, "Zn–C, parting": 2.11, "H–C, forming": 1.45, "Zn–O, forming": 2.64}, "barrier_eV": {"r²SCAN+rVV10": 0.61, "rev-vdW-DF2": 0.57, "optB88-vdW": 0.7, "HSE06-D3(BJ)": 0.71, "ωB97M-V": 0.83, "spread": "0.26 eV (43%)"}, "top_eV": {"r²SCAN+rVV10": -0.45, "rev-vdW-DF2": -0.18, "optB88-vdW": -0.31, "HSE06-D3(BJ)": -0.46, "ωB97M-V": -0.27, "spread": "0.28 eV (62%)"}, "reaction_energy_with_the_by_product_in_the_gas_eV": {"r²SCAN+rVV10": -1.92, "rev-vdW-DF2": -1.64, "optB88-vdW": -1.78, "HSE06-D3(BJ)": -1.97, "ωB97M-V": -1.89, "spread": "0.33 eV (17%)"}, "the_same_with_the_product_settled_to_a_lower_form_which_the_rates_do_not_use_eV": {"r²SCAN+rVV10": -2.03, "rev-vdW-DF2": -1.72, "optB88-vdW": -1.88, "HSE06-D3(BJ)": -2.07, "ωB97M-V": -2.01, "spread": "0.35 eV (17%)"}, "desorption_barrier_of_the_by_product_eV": {"r²SCAN+rVV10": 0.31, "rev-vdW-DF2": 0.23, "optB88-vdW": 0.3, "HSE06-D3(BJ)": 0.31, "ωB97M-V": 0.33, "spread": "0.10 eV (32%)"}, "vibrations": "calculated", "log10_prefactor_per_second_at_250_C": 12.0}, "log10_rate_of_the_fastest_reaction_per_site_per_second": {"r²SCAN+rVV10": [4.2, 3.5, 2.8], "rev-vdW-DF2": [1.4, 0.9, 0.6], "optB88-vdW": [2.9, 2.1, 1.6], "HSE06-D3(BJ)": [4.1, 3.5, 2.8], "ωB97M-V": [2.4, 1.8, 1.3], "spread": [2.8, 2.6, 2.2]}, "other_reactions": [{"equation": "ZnEt₂ → ZnEt* + Et*", "doubts": ["Some of these results are doubtful; see the notes after them."], "r²SCAN+rVV10": {"top_eV": -0.54, "reaction_energy_eV": -0.72}, "notes_on_the_results": {"doubts": ["At 250 °C its product mostly falls back.", "Its reaction energy is that of a lower form of the product, to which no way was calculated."]}}]}}, "comparison": {"about": "These are calculated steps on ideal slabs, and no forecast of whether or where a film grows, even where the methods agree. A rule that we built on such steps called 22 of 50 published cases of selective deposition rightly (44%), where always saying “no selectivity” gets 25. What follows comes from the same states as the rates above. The precursor's uptake is how often an empty site gains it for at least a second. Where the bound molecule stays that long, every collision is assumed to count, less any that a calculated saddle before that state turns back. Otherwise it's the collisions times the chance of its likeliest reaction that leaves its central atom there. It has a range where a product can fall back or carry that atom off, or where the whole molecule, if it ignored its neighbours, would fill most sites but leaves within a second, as the further step that uses that state up takes a second or no time. Where r²SCAN+rVV10 has a by-product leave within that second, its calculated exit is the further step, and gives no range.", "log10_of_the_precursor's_uptake_on_TiN(100)_over_that_on_HfO₂": {"r²SCAN+rVV10": ["-9.3 to 0.2", "-8.1 to 0.4", "-6.7 to 0.3"], "rev-vdW-DF2": ["-11.1 to -1.1", "-8.9 to -1.0", "-7.4 to -0.9"], "optB88-vdW": ["-9.8 to -0.5", "-8.7 to -0.5", "-7.2 to -0.5"], "spread": [1.8, 1.4, 1.2]}, "at_250_C": "By r²SCAN+rVV10, on TiN(100) the precursor is taken up by reacting (ZnEt₂ → C₄H₉Zn* + H*, by C–H scission, on the face's metal atoms), at about 10^-5 s⁻¹, or at very roughly 10^4 s⁻¹ if the product of another path (ZnEt₂ → ZnEt* + Et*), which can fall back, is used up at once. On TiN(100) that holds only if the H that it loses doesn't return. On HfO₂ the precursor is taken up by reacting (O–H* + ZnEt₂ → O–ZnEt* + C₂H₆), at about 10^3 s⁻¹. Its calculated uptake is left undecided between the two by r²SCAN+rVV10 and optB88-vdW, but at least tenfold faster on HfO₂ by rev-vdW-DF2."}, "run_times": {"about": "Measured hours of all the calculations that this pair draws on, most of which other records share. A card is a GPU.", "programs": ["dft", "dft", "PET-MAD-S 1.6.0", "simple-dftd3 1.7"], "r²SCAN+rVV10": {"core_hours": 679.4}, "rev-vdW-DF2": {"core_hours": 54.95}, "optB88-vdW": {"core_hours": 51.34}, "HSE06-D3(BJ)": {"core_hours": 29.3, "card_hours": 0.01}, "ωB97M-V": {"core_hours": 188.64, "card_hours": 0.01}, "searches, and other runs": {"core_hours": 150.64, "card_hours": 0.08}}}